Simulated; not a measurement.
{"series": "Core levels of the products of the adsorption of water and the alcohols, ROH, on bare monoclinic HfO₂(001)", "what_changes": "the group R", "about": "These values are gathered from the members' own records, and the series may have further members that aren't given here. A pair of members is compared in the methods that have both. The methods disagree on it if two put it in opposite orders, each by more than any stated margin, and it's otherwise too close to tell if one is within that margin. Signs are counted likewise. A percentage is null where the mean size is within the margin. Agreement between methods doesn't show that they're right.", "quantities": [{"quantity": "O 1s binding energy from the clean face's vacuum level, in eV", "methods_and_checks": ["Plane-wave PAW DFT in VASP 6.6.1, as the difference of total energies with and without a core hole, corrected on a surface for the hole's periodic images. Each functional takes the same structure, which r²SCAN+rVV10 in our DFT code relaxed, mostly from a learned potential's proposal. Each element's binding energies are tied to one measured line, so the functionals' agreement on their size shows little, and it's their changes between members that test them. The runs have a frozen core, and on our test molecules r²SCAN's 2p shifts of Al, Si, P and S were on average 6 to 7% larger than all-electron PySCF's, by up to 0.6 eV, and some metals' were off by as large a share or more. A small shift whose initial- and final-state parts nearly cancel can be off by a larger one. A member with unlike atoms of an element gives the sort that its note names. Unless the quantity names an element, that atom can be of another element from one member to the next, as the one that binds comes first. Outside metals each face has its own zero, its vacuum level, so a change of binding energy between faces includes that of their potentials, and spectra wouldn't show it as it stands. Members can differ in their site and coverage, and their own records have the known errors."], "members": [{"member": "H2O", "note": "1s of O in OH, bonded to H, and to 2 Hf of the surface; its sort is unchecked against measurements", "r²SCAN": 537.33, "HSE06": 537.33, "PBEsol": 537.36}, {"member": "MeOH", "note": "1s of O in CH3O, bonded to C, and to Hf of the surface; its sort is unchecked against measurements", "r²SCAN": 536.98, "HSE06": 536.94, "PBEsol": 537.11}, {"member": "EtOH", "note": "1s of O in C2H5O, bonded to C, and to 2 Hf of the surface; its sort is unchecked against measurements", "r²SCAN": 537.24, "HSE06": 537.23, "PBEsol": 537.35}, {"member": "iPrOH", "note": "1s of O in C3H7O, bonded to C, and to Hf of the surface; its sort is unchecked against measurements", "r²SCAN": 536.65, "HSE06": 536.6, "PBEsol": 536.78}], "agreement": {"margin": 0.1, "all methods": {"on_each_member's_sign": {"agree": 4, "disagree": 0}, "on_each_pair's_order": {"agree": 5, "disagree": 0, "too_close_to_tell": 1}}, "HSE06 against r²SCAN": {"on_each_member's_sign": {"agree": 4, "disagree": 0}, "on_each_pair's_order": {"agree": 5, "disagree": 0, "too_close_to_tell": 1}, "mean_difference": -0.025, "mean_absolute_difference_as_percent_of_the_mean_size": 0.0, "mean_absolute_difference_in_changes_between_members_as_percent_of_their_mean_size": 7.8}, "PBEsol against r²SCAN": {"on_each_member's_sign": {"agree": 4, "disagree": 0}, "on_each_pair's_order": {"agree": 5, "disagree": 0, "too_close_to_tell": 1}, "mean_difference": 0.1, "mean_absolute_difference_as_percent_of_the_mean_size": 0.0, "mean_absolute_difference_in_changes_between_members_as_percent_of_their_mean_size": 13.9}}}, {"quantity": "shift of the named atom's line from the free molecule's, in eV", "methods_and_checks": ["Plane-wave PAW DFT in VASP 6.6.1, as the difference of total energies with and without a core hole, corrected on a surface for the hole's periodic images. Each functional takes the same structure, which r²SCAN+rVV10 in our DFT code relaxed, mostly from a learned potential's proposal. Each element's binding energies are tied to one measured line, so the functionals' agreement on their size shows little, and it's their changes between members that test them. The runs have a frozen core, and on our test molecules r²SCAN's 2p shifts of Al, Si, P and S were on average 6 to 7% larger than all-electron PySCF's, by up to 0.6 eV, and some metals' were off by as large a share or more. A small shift whose initial- and final-state parts nearly cancel can be off by a larger one. A member with unlike atoms of an element gives the sort that its note names. Unless the quantity names an element, that atom can be of another element from one member to the next, as the one that binds comes first. Outside metals each face has its own zero, its vacuum level, so a change of binding energy between faces includes that of their potentials, and spectra wouldn't show it as it stands. Members can differ in their site and coverage, and their own records have the known errors."], "members": [{"member": "H2O", "note": "1s of O in OH, bonded to H, and to 2 Hf of the surface; counted from free H2O's O bonded to 2 H; its sort is unchecked against measurements", "r²SCAN": -2.57, "HSE06": -2.57, "PBEsol": -2.54}, {"member": "MeOH", "note": "1s of O in CH3O, bonded to C, and to Hf of the surface; counted from free MeOH's O bonded to H and C; its sort is unchecked against measurements", "r²SCAN": -2.13, "HSE06": -2.16, "PBEsol": -2.07}, {"member": "EtOH", "note": "1s of O in C2H5O, bonded to C, and to 2 Hf of the surface; counted from free EtOH's O bonded to H and C; its sort is unchecked against measurements", "r²SCAN": -1.53, "HSE06": -1.53, "PBEsol": -1.48}, {"member": "iPrOH", "note": "1s of O in C3H7O, bonded to C, and to Hf of the surface; counted from free iPrOH's O bonded to H and C; its sort is unchecked against measurements", "r²SCAN": -1.85, "HSE06": -1.89, "PBEsol": -1.78}], "agreement": {"margin": 0.1, "all methods": {"on_each_member's_sign": {"agree": 4, "disagree": 0}, "on_each_pair's_order": {"agree": 6, "disagree": 0}}, "HSE06 against r²SCAN": {"on_each_member's_sign": {"agree": 4, "disagree": 0}, "on_each_pair's_order": {"agree": 6, "disagree": 0}, "mean_difference": -0.0175, "mean_absolute_difference_as_percent_of_the_mean_size": 0.9, "mean_absolute_difference_in_changes_between_members_as_percent_of_their_mean_size": 4.4}, "PBEsol against r²SCAN": {"on_each_member's_sign": {"agree": 4, "disagree": 0}, "on_each_pair's_order": {"agree": 6, "disagree": 0}, "mean_difference": 0.0525, "mean_absolute_difference_as_percent_of_the_mean_size": 2.6, "mean_absolute_difference_in_changes_between_members_as_percent_of_their_mean_size": 3.8}}}, {"quantity": "shift from the substrate's own line, of a surface atom that the species has changed, in eV", "methods_and_checks": ["Plane-wave PAW DFT in VASP 6.6.1, as the difference of total energies with and without a core hole, corrected on a surface for the hole's periodic images. Each functional takes the same structure, which r²SCAN+rVV10 in our DFT code relaxed, mostly from a learned potential's proposal. Each element's binding energies are tied to one measured line, so the functionals' agreement on their size shows little, and it's their changes between members that test them. The runs have a frozen core, and on our test molecules r²SCAN's 2p shifts of Al, Si, P and S were on average 6 to 7% larger than all-electron PySCF's, by up to 0.6 eV, and some metals' were off by as large a share or more. A small shift whose initial- and final-state parts nearly cancel can be off by a larger one. A member with unlike atoms of an element gives the sort that its note names. Unless the quantity names an element, that atom can be of another element from one member to the next, as the one that binds comes first. Outside metals each face has its own zero, its vacuum level, so a change of binding energy between faces includes that of their potentials, and spectra wouldn't show it as it stands. Members can differ in their site and coverage, and their own records have the known errors."], "members": [{"member": "H2O", "note": "4f7/2 of surface Hf bonded to 5 O, and to O of the species; its sort is unchecked against measurements", "r²SCAN": -0.09, "HSE06": -0.09, "PBEsol": -0.07}, {"member": "MeOH", "note": "4f7/2 of surface Hf bonded to 4 O, and to O of the species; its sort is unchecked against measurements", "r²SCAN": -0.35, "HSE06": -0.34, "PBEsol": -0.3}, {"member": "EtOH", "note": "4f7/2 of surface Hf bonded to 5 O, and to O of the species; its sort is unchecked against measurements", "r²SCAN": 0.04, "HSE06": 0.05, "PBEsol": 0.05}, {"member": "iPrOH", "note": "4f7/2 of surface Hf bonded to 4 O, and to O of the species; its sort is unchecked against measurements", "r²SCAN": -0.36, "HSE06": -0.35, "PBEsol": -0.31}], "agreement": {"margin": 0.1, "all methods": {"on_each_member's_sign": {"agree": 2, "disagree": 0, "too_close_to_tell": 2}, "on_each_pair's_order": {"agree": 5, "disagree": 0, "too_close_to_tell": 1}}, "HSE06 against r²SCAN": {"on_each_member's_sign": {"agree": 2, "disagree": 0, "too_close_to_tell": 2}, "on_each_pair's_order": {"agree": 5, "disagree": 0, "too_close_to_tell": 1}, "mean_difference": 0.0075, "mean_absolute_difference_as_percent_of_the_mean_size": 3.6, "mean_absolute_difference_in_changes_between_members_as_percent_of_their_mean_size": 2.1}, "PBEsol against r²SCAN": {"on_each_member's_sign": {"agree": 2, "disagree": 0, "too_close_to_tell": 2}, "on_each_pair's_order": {"agree": 5, "disagree": 0, "too_close_to_tell": 1}, "mean_difference": 0.0325, "mean_absolute_difference_as_percent_of_the_mean_size": 15.5, "mean_absolute_difference_in_changes_between_members_as_percent_of_their_mean_size": 10.3}}}, {"quantity": "C 1s binding energy from the clean face's vacuum level, in eV", "methods_and_checks": ["Plane-wave PAW DFT in VASP 6.6.1, as the difference of total energies with and without a core hole, corrected on a surface for the hole's periodic images. Each functional takes the same structure, which r²SCAN+rVV10 in our DFT code relaxed, mostly from a learned potential's proposal. Each element's binding energies are tied to one measured line, so the functionals' agreement on their size shows little, and it's their changes between members that test them. The runs have a frozen core, and on our test molecules r²SCAN's 2p shifts of Al, Si, P and S were on average 6 to 7% larger than all-electron PySCF's, by up to 0.6 eV, and some metals' were off by as large a share or more. A small shift whose initial- and final-state parts nearly cancel can be off by a larger one. A member with unlike atoms of an element gives the sort that its note names. Unless the quantity names an element, that atom can be of another element from one member to the next, as the one that binds comes first. Outside metals each face has its own zero, its vacuum level, so a change of binding energy between faces includes that of their potentials, and spectra wouldn't show it as it stands. Members can differ in their site and coverage, and their own records have the known errors."], "members": [{"member": "MeOH", "note": "1s of C in CH3O, bonded to 3 H and O; its sort is unchecked against measurements", "r²SCAN": 291.78, "HSE06": 291.79, "PBEsol": 291.72}, {"member": "EtOH", "note": "1s of C in C2H5O, bonded to 2 H, O and C; its sort is unchecked against measurements", "r²SCAN": 291.79, "HSE06": 291.83, "PBEsol": 291.76}, {"member": "iPrOH", "note": "1s of C in C3H7O, bonded to H, O and 2 C; its sort is unchecked against measurements", "r²SCAN": 291.8, "HSE06": 291.85, "PBEsol": 291.83}], "agreement": {"margin": 0.1, "all methods": {"on_each_member's_sign": {"agree": 3, "disagree": 0}, "on_each_pair's_order": {"agree": 0, "disagree": 0, "too_close_to_tell": 3}}, "HSE06 against r²SCAN": {"on_each_member's_sign": {"agree": 3, "disagree": 0}, "on_each_pair's_order": {"agree": 0, "disagree": 0, "too_close_to_tell": 3}, "mean_difference": 0.0333, "mean_absolute_difference_as_percent_of_the_mean_size": 0.0, "mean_absolute_difference_in_changes_between_members_as_percent_of_their_mean_size": null}, "PBEsol against r²SCAN": {"on_each_member's_sign": {"agree": 3, "disagree": 0}, "on_each_pair's_order": {"agree": 0, "disagree": 0, "too_close_to_tell": 3}, "mean_difference": -0.02, "mean_absolute_difference_as_percent_of_the_mean_size": 0.0, "mean_absolute_difference_in_changes_between_members_as_percent_of_their_mean_size": null}}}]}